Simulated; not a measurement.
{"property": "hyperfine couplings of a paramagnetic defect, as ESR and ENDOR would see them", "host": "monoclinic HfO₂", "formula": "HfO2", "defect": "an interstitial C", "symbol": "C_i", "charge": 1, "spin_S": "1/2", "method": "Every coupling is calculated by DFT, and not measured, in the plane-wave PAW program VASP 6.6.1 (a patched build), with the tensors as in Szász, Hornos, Marsman and Gali (Phys. Rev. B 88, 075202). Each is under its method's name: the screened hybrid HSE06; DD-PBE0, an unscreened hybrid with a share of 1/ε∞ = 0.22 of exact exchange (with ε∞ from r²SCAN in our DFT code); the meta-GGA r²SCAN; or the GGA PBEsol. With less exact exchange a trapped carrier tends to spread further. The cell has 144 sites, on r²SCAN's lattice from our DFT code, with the Γ point alone, a cutoff of 400 eV and the PAW files C, Hf_sv and O. The starting structure and the spin came from an earlier search over sites, shapes and spins, in r²SCAN and HSE06 in our DFT code. HSE06 relaxed it at that spin, aiming at forces under 0.05 eV/Å. Each method was then made self-consistent at that one structure and spin, from HSE06's orbitals. The contact term includes VASP's perturbative term for the core's polarisation at C and O, which VASP finds with a GGA's potential in every method. It leaves out the frozen core's polarisation at Hf. No quadrupole coupling is given for Hf, as the field gradient there depends too much on the PAW file or on spin–orbit coupling. The calculation is scalar-relativistic, with no spin–orbit coupling, and so has no g shift and no orbital term. It has no vibrations either. Nuclear spins, moments and abundances are from EasySpin's table, after Stone (IAEA INDC(NDS)-0658 and 0650).", "lab_check": "For nuclei other than transition-metal guests' own, the method passed its check against 73 measured couplings of 45 centres: HSE06's median error in a coupling's size was 7%, with 65 within 30%. DD-PBE0's was 7%, r²SCAN's 10% and PBEsol's 19%. HSE06's median error in 16 measured quadrupole couplings' sizes was 8%, and 58 of 71 centres had the point group of their source's model. Signs weren't checked, and many of the measured values were read from abstracts or from others' tables. Another 8 measured centres have no finished calculation.", "known_error": "In tests in HSE06 on a few centres, the largest coupling of the atom with the most spin changed by up to 7% in a cell twice as large (5 centres, in SiC, AlN, Si₃N₄ and HfO₂), by up to 3% with a higher cutoff and finer grids (9 centres), and by under 1% when relaxed further (10). In the first two of those tests, weaker couplings changed by up to 11% and 6%. All of those were at the Γ point. For five more centres in smaller cells of InGaZnO₄, In₂O₃ and ZnO, three of them at a mean-value point, the higher cutoff and finer grids changed none by over 4%. In narrower gaps the spin reaches further, and the errors are larger: for Se⁺ in Si, in PBEsol, 512 sites on a mesh changed the nearest Si's coupling by about 20%, and a weaker one by over a factor of two. Each PAW file was tested on a few small radicals or free ions, against all-electron X2C in PySCF in the same functional, with the coupling's operator by our own code. Each isotope below has VASP's error in a for the worst test with s-like spin, and for the worst with pure p or d spin, whose a comes from polarisation alone, where there was such a test. Those errors are percentages of the all-electron HSE06 value, and a positive one lies on the side away from zero. With p or d spin, much of r²SCAN's and PBEsol's difference from HSE06 in a is this error in the core's treatment, so b and the atoms' spins compare the functionals more fairly. The field gradients weren't tested in that way. Quadrupole couplings of B, Zn, Ga, Ge and In may be somewhat off. Searching 47 defects again, with three times the random moves, found a state that was over 0.1 eV lower at 5 of their 154 stable charges (3%), all in oxides.", "definitions": "Couplings are for H = S·A·I, with the state's whole spin S, and include the sign of the isotope's magnetic moment. The isotropic part a is the contact term. The axial part b is half of the dipolar principal value of largest size, so an axial tensor has a + 2b along its axis and a − b across it. At g = 2, 28.0 MHz splits a line by 1 mT. Vzz is the electric field gradient's principal value of largest size, and η is |Vxx − Vyy|/|Vzz|. In the methods other than HSE06, b and Vzz are from the principal values whose axes lie nearest to HSE06's. An atom's spin is the net spin, in electrons, of all the space that is nearer to it than to any other atom, so a vacancy's is shared among its neighbours. The parts by angular momentum are those within its PAW sphere, which misses much of a diffuse orbital and can take in some of a neighbour's. Places are in Å from the defect's middle. They and the axes are in the Cartesian frame of the primitive cell below. A small v is a vacancy.", "structure_in_HSE06": {"in_words": "One C lies between the sites, with 2 O at 1.41 to 1.42 Å and 2 Hf at 2.32 to 2.39 Å.", "atoms_as_element_x_y_z_spin": ["C 0.00 0.00 0.00 0.61", "O 0.12 -0.84 -1.13 0.09", "O 0.49 1.28 -0.34 0.09", "Hf -1.32 -0.36 1.87 -0.01", "Hf 2.11 -0.01 -1.12 0.08", "O 0.27 0.85 2.37 0.01", "O -2.19 1.16 0.57 0.02", "O -0.36 -2.12 1.36 0.01", "O -1.67 1.17 -2.05 0.00", "Hf -1.07 -2.65 -0.58 0.00", "O -2.59 -1.43 0.32 0.01"]}, "spin_on_all_atoms_by_element": {"HSE06": {"C": 0.61, "Hf": 0.1, "O": 0.28}, "DD-PBE0": {"C": 0.61, "Hf": 0.1, "O": 0.29}, "r²SCAN": {"C": 0.61, "Hf": 0.11, "O": 0.29}, "PBEsol": {"C": 0.54, "Hf": 0.14, "O": 0.32}}, "isotopes": {"¹³C": {"I": "1/2", "γ/2π_MHz/T": 10.708, "natural_abundance_percent": 1.07, "tests_on_radicals": {"with s-like spin": {"all_electron_a_in_HSE06_MHz": 288, "VASP's_error_percent": {"HSE06": 1, "r²SCAN": 9, "PBEsol": 5}}, "with pure p spin": {"all_electron_a_in_HSE06_MHz": 83.2, "VASP's_error_percent": {"HSE06": 5, "r²SCAN": 40, "PBEsol": 19}}, "VASP's_error_in_b_in_HSE06_percent": 3}}, "¹⁷O": {"I": "5/2", "γ/2π_MHz/T": -5.774, "Q_barn": -0.0256, "natural_abundance_percent": 0.038, "tests_on_radicals": {"with s-like spin": {"all_electron_a_in_HSE06_MHz": -275, "VASP's_error_percent": {"HSE06": 3, "r²SCAN": 15, "PBEsol": 6}}, "with pure p spin": {"all_electron_a_in_HSE06_MHz": -58.8, "VASP's_error_percent": {"HSE06": 5, "r²SCAN": 69, "PBEsol": 19}}, "VASP's_error_in_b_in_HSE06_percent": 2}}, "¹⁷⁷Hf": {"I": "7/2", "γ/2π_MHz/T": 1.728, "Q_barn": 3.37, "natural_abundance_percent": 18.6, "tests_on_radicals": {"with pure d spin": "none", "with s-like spin": {"all_electron_a_in_HSE06_MHz": 511, "VASP's_error_percent": {"HSE06": 10, "r²SCAN": 10, "PBEsol": 12}}, "VASP's_error_in_b_in_HSE06_percent": -7}}}, "about_the_shells": "No symmetry was imposed on the runs. The approximate point group has those of the crystal's operations that keep the nearby atoms within 0.07 Å (0.2 Å in a flexible network, if its bonds match), and the main spins and their couplings within 15%, in HSE06 or on a mesh if one was run. Spins and tensors are averaged over it, since the supercell and its k-point often have less symmetry than the defect. Where they split like nuclei by more than that, the group found is too low. A shell is the nuclei of one element that lie about as far from the defect's middle and whose principal values match within about 5% of the largest, by symmetry or by chance. Its values are their mean, and its place, neighbours and axis are those of one of them. Only the defect's own atoms, those with the most spin and the most strongly coupled are given, and none that lies nearly as close to the defect's image in the next cell. The values are for one frozen structure, whose spin can be gathered on fewer atoms than ESR finds. A real centre that hops or tunnels between like distortions shows their average, and one on another of the host's sites may differ.", "approximate_point_group": "C1", "shells": [{"nucleus": "¹³C", "count": 1, "role": "the defect's own and the one with the most spin in HSE06", "place_Å": "0.00 0.00 0.00", "neighbours": "2 O at 1.41 to 1.42 Å and 2 Hf at 2.32 to 2.39 Å", "spin_on_each_atom": {"HSE06": 0.613, "DD-PBE0": 0.608, "r²SCAN": 0.609, "PBEsol": 0.543}, "spin_in_its_sphere_in_HSE06": {"s": 0.028, "p": 0.335}, "isotropic_a_MHz": {"HSE06": 122, "DD-PBE0": 119, "r²SCAN": 188, "PBEsol": 87.3}, "core's_part_of_a_in_HSE06_MHz": -74.2, "axial_b_MHz": {"HSE06": 67.3, "DD-PBE0": 66.9, "r²SCAN": 70.2, "PBEsol": 58.7}, "principal_values_in_HSE06_MHz": [257, 56.2, 53.9], "axis_of_b_in_HSE06": "0.90 -0.29 0.33"}, {"nucleus": "¹⁷O", "count": 1, "place_Å": "0.49 1.28 -0.34", "from_the_nearest_atom_with_the_most_spin_Å": 1.42, "neighbours": "1 C at 1.42 Å and 3 Hf at 2.17 to 2.38 Å", "spin_on_each_atom": {"HSE06": 0.091, "DD-PBE0": 0.092, "r²SCAN": 0.09, "PBEsol": 0.096}, "spin_in_its_sphere_in_HSE06": {"s": 0.002, "p": 0.056}, "isotropic_a_MHz": {"HSE06": -17.9, "DD-PBE0": -17.3, "r²SCAN": -28.1, "PBEsol": -11.5}, "core's_part_of_a_in_HSE06_MHz": 10.6, "axial_b_MHz": {"HSE06": -15.4, "DD-PBE0": -15.4, "r²SCAN": -15.0, "PBEsol": -15.1}, "principal_values_in_HSE06_MHz": [-48.7, -3.33, -1.72], "axis_of_b_in_HSE06": "0.74 -0.50 0.45", "quadrupole_coupling_eQVzz/h_MHz": {"HSE06": -6.97, "DD-PBE0": -6.96, "r²SCAN": -6.99, "PBEsol": -6.5}, "η_in_HSE06": 0.54}, {"nucleus": "¹⁷O", "count": 1, "place_Å": "0.12 -0.84 -1.13", "from_the_nearest_atom_with_the_most_spin_Å": 1.41, "neighbours": "1 C at 1.41 Å and 3 Hf at 2.16 to 2.32 Å", "spin_on_each_atom": {"HSE06": 0.089, "DD-PBE0": 0.089, "r²SCAN": 0.087, "PBEsol": 0.092}, "spin_in_its_sphere_in_HSE06": {"s": 0.002, "p": 0.054}, "isotropic_a_MHz": {"HSE06": -13.6, "DD-PBE0": -12.9, "r²SCAN": -23.9, "PBEsol": -6.63}, "core's_part_of_a_in_HSE06_MHz": 10.5, "axial_b_MHz": {"HSE06": -15.1, "DD-PBE0": -15.0, "r²SCAN": -14.3, "PBEsol": -14.5}, "principal_values_in_HSE06_MHz": [-43.7, 2.4, 0.51], "axis_of_b_in_HSE06": "0.86 -0.11 0.50", "quadrupole_coupling_eQVzz/h_MHz": {"HSE06": -6.72, "DD-PBE0": -6.7, "r²SCAN": -6.73, "PBEsol": -6.26}, "η_in_HSE06": 0.27}, {"nucleus": "¹⁷⁷Hf", "count": 1, "place_Å": "-1.13 2.70 -0.65", "from_the_nearest_atom_with_the_most_spin_Å": 3.0, "neighbours": "7 O at 2.03 to 2.22 Å", "spin_on_each_atom": {"HSE06": 0.013, "DD-PBE0": 0.014, "r²SCAN": 0.015, "PBEsol": 0.017}, "spin_in_its_sphere_in_HSE06": {"s": 0.001, "p": 0.001, "d": 0.012}, "isotropic_a_MHz": {"HSE06": 33.7, "DD-PBE0": 34.2, "r²SCAN": 33.9, "PBEsol": 38.1}, "axial_b_MHz": {"HSE06": 2.07, "DD-PBE0": 2.11, "r²SCAN": 1.91, "PBEsol": 2.35}, "principal_values_in_HSE06_MHz": [37.8, 31.9, 31.4], "axis_of_b_in_HSE06": "0.80 -0.59 0.02"}, {"nucleus": "¹⁷⁷Hf", "count": 1, "place_Å": "2.11 -0.01 -1.12", "from_the_nearest_atom_with_the_most_spin_Å": 2.39, "neighbours": "7 O at 2.07 to 2.22 Å and 1 C at 2.39 Å", "spin_on_each_atom": {"HSE06": 0.076, "DD-PBE0": 0.077, "r²SCAN": 0.077, "PBEsol": 0.093}, "spin_in_its_sphere_in_HSE06": {"p": 0.001, "d": 0.067}, "isotropic_a_MHz": {"HSE06": -21.4, "DD-PBE0": -20.7, "r²SCAN": -26.0, "PBEsol": -15.1}, "axial_b_MHz": {"HSE06": 3.79, "DD-PBE0": 3.85, "r²SCAN": 3.64, "PBEsol": 4.21}, "principal_values_in_HSE06_MHz": [-26.1, -24.3, -13.8], "axis_of_b_in_HSE06": "-0.26 -0.08 0.96"}, {"nucleus": "¹⁷O", "count": 1, "place_Å": "-2.19 1.16 0.57", "from_the_nearest_atom_with_the_most_spin_Å": 2.54, "neighbours": "4 Hf at 2.08 to 2.24 Å", "spin_on_each_atom": {"HSE06": 0.021, "DD-PBE0": 0.021, "r²SCAN": 0.021, "PBEsol": 0.023}, "spin_in_its_sphere_in_HSE06": {"s": 0.002, "p": 0.014}, "isotropic_a_MHz": {"HSE06": -18.0, "DD-PBE0": -17.8, "r²SCAN": -18.9, "PBEsol": -16.1}, "core's_part_of_a_in_HSE06_MHz": 2.1, "axial_b_MHz": {"HSE06": -3.09, "DD-PBE0": -3.11, "r²SCAN": -3.25, "PBEsol": -3.21}, "principal_values_in_HSE06_MHz": [-24.2, -15.0, -14.9], "axis_of_b_in_HSE06": "0.85 -0.39 -0.35", "quadrupole_coupling_eQVzz/h_MHz": {"HSE06": -1.06, "DD-PBE0": -1.06, "r²SCAN": -1.05, "PBEsol": -0.98}, "η_in_HSE06": 0.43}, {"nucleus": "¹⁷⁷Hf", "count": 1, "place_Å": "-1.32 -0.36 1.87", "from_the_nearest_atom_with_the_most_spin_Å": 2.32, "neighbours": "7 O at 2.05 to 2.34 Å and 1 C at 2.32 Å", "spin_on_each_atom": {"HSE06": -0.007, "DD-PBE0": -0.007, "r²SCAN": -0.01, "PBEsol": -0.003}, "spin_in_its_sphere_in_HSE06": {"p": -0.001, "d": -0.008}, "isotropic_a_MHz": {"HSE06": -18.2, "DD-PBE0": -17.7, "r²SCAN": -22.9, "PBEsol": -13.9}, "axial_b_MHz": {"HSE06": -0.72, "DD-PBE0": -0.71, "r²SCAN": -0.88, "PBEsol": -0.49}, "principal_values_in_HSE06_MHz": [-19.6, -17.8, -17.1], "axis_of_b_in_HSE06": "0.78 0.24 -0.58"}, {"nucleus": "¹⁷⁷Hf", "count": 1, "place_Å": "-0.59 -0.33 -3.28", "from_the_nearest_atom_with_the_most_spin_Å": 3.35, "neighbours": "7 O at 2.04 to 2.32 Å", "spin_on_each_atom": {"HSE06": 0.01, "DD-PBE0": 0.01, "r²SCAN": 0.011, "PBEsol": 0.012}, "spin_in_its_sphere_in_HSE06": {"p": 0.001, "d": 0.008}, "isotropic_a_MHz": {"HSE06": 15.1, "DD-PBE0": 15.3, "r²SCAN": 15.5, "PBEsol": 17.7}, "axial_b_MHz": {"HSE06": 1.16, "DD-PBE0": 1.19, "r²SCAN": 1.11, "PBEsol": 1.31}, "principal_values_in_HSE06_MHz": [17.5, 14.0, 13.9], "axis_of_b_in_HSE06": "0.38 -0.19 0.90"}], "agreement_between_methods": {"about": "Each is against HSE06. The overlap is 1 − Σ|s − s′|/Σ(|s| + |s′|) over all atoms, and is 1 where their spins are the same. The counts and the mean are over the shells above that have a principal value of 5 MHz or more in HSE06, and the mean is of the changes' sizes, in the principal value whose axis lies nearest to that of HSE06's largest. DD-PBE0 has nearly HSE06's share of exact exchange in this host, so their agreement is little test.", "DD-PBE0": {"overlap_of_the_atoms'_spins": 1.0, "shells_with_the_same_sign_of_a": "8 of 8", "same_strongest_shell": true, "mean_change_in_the_largest_principal_value_percent": 2}, "r²SCAN": {"overlap_of_the_atoms'_spins": 0.99, "shells_with_the_same_sign_of_a": "8 of 8", "same_strongest_shell": true, "mean_change_in_the_largest_principal_value_percent": 14}, "PBEsol": {"overlap_of_the_atoms'_spins": 0.93, "shells_with_the_same_sign_of_a": "8 of 8", "same_strongest_shell": true, "mean_change_in_the_largest_principal_value_percent": 17}}, "host_crystal": {"space_group": "P2_1/c", "primitive_cell_Å": ["5.1136 0.0000 -0.0068", "0.0000 5.1816 0.0000", "-0.8647 0.0000 5.2237"], "supercell_matrix": [[-1, 2, -1], [1, 2, 1], [2, -1, -1]], "nearest_image_Å": 12.4}, "run_times": ["a rough start in PBEsol or PBEsol+U, an HSE06 relaxation, and the couplings in HSE06 and then in the three other methods, in VASP (145 atoms): 7,270 s on 16 vCPUs (AMD EPYC)."]}